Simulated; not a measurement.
{"formula": "ZnGa2GeN4", "space_group": "I-42m", "property": "point defect", "of": {"defect": "N vacancy"}, "method": {"name": "r²SCAN supercell at one k-point, searched from several starting structures in PBEsol, corrected for its size, and set against HSE06's band edges", "program": "VASP 6.6.1, with our DFT code for the band edges and the permittivity, and pydefect 0.10.1 for the correction", "known_error": "Seven anion vacancies' levels were 0.6 eV from measured ones on average; formation energies were 0.5 eV off for Schottky and Frenkel pairs, nearly all in halides, and a like calculation of neutral oxygen vacancies was 0.8 eV off."}, "notes": ["Charges from +3 to −1 were calculated, in a supercell of 80 atoms whose images lie 10.0 Å apart. There, at one mean-value k-point, away from Γ, VASP relaxed 13 defect structures with PBEsol, and then, with r²SCAN, the best at each charge that the defect held. A relaxation stops, often at its first step in the second functional, once it is predicted to gain under 4 meV more in the first or 8 meV in the second, and that gain is counted. One that runs out of steps may have up to 50 meV left. The size correction (after Kumagai and Oba) uses a static permittivity of 9.9 to 10.1 by axis.", "The remaining notes are on the crystal's structure and ground state.", "The gap in r²SCAN is typically 20 to 30% too narrow, by our tests."], "caution": "Some of these results are doubtful; see the notes after them.", "structure": {"cell": {"a": 4.524, "c": 8.867}, "sites": [["Zn", "2a", 0, 0, 0], ["Ga", "4d", 0, 0.5, 0.25], ["Ge", "2b", 0, 0, 0.5], ["N", "8i", 0.234, 0.234, 0.3748]], "relaxed_in": "r²SCAN", "starting_structure": "a calculated one from the Alexandria database"}, "values": {"host_band_gap_eV": 2.99, "stable_charges": [3, 2, 1, 0, -1], "transition_levels": [{"charges": "+3/+2", "above_valence_band_eV": 0.22, "below_conduction_band_eV": 2.77}, {"charges": "+2/+1", "above_valence_band_eV": 0.3, "below_conduction_band_eV": 2.69}, {"charges": "+1/0", "above_valence_band_eV": 2.61, "below_conduction_band_eV": 0.38}, {"charges": "0/-1", "above_valence_band_eV": 2.96, "below_conduction_band_eV": 0.03}], "formation_energy_with_fermi_level_at_valence_band_top_eV": {"+3": -0.16, "+2": 0.06, "+1": 0.36, "0": 2.97, "-1": 5.92}, "formation_energy_with_fermi_level_in_mid_gap_eV": 1.85, "growth_for_these_energies": {"chemical_potentials_from_elements_at_0_K_eV": {"N": -0.67}, "in_equilibrium_with": ["the phases into which the crystal would decompose, in its place", "elemental Ge", "elemental Zn", "solid ZnGeN₂ from the Materials Project"]}, "unpaired_electrons": {"+3": 0, "+2": 1, "+1": 0, "0": 1, "-1": 0}, "capture_of_a_carrier": {"charge_before": 0, "captures": "hole", "zero_phonon_line_eV": 2.61, "relaxation_energy_eV": 0.6, "mean_phonon_energy_meV": 50, "huang_rhys_factor": 12.0, "classical_barrier_to_nonradiative_capture_eV": 1.68, "emission_peak_if_radiative_eV": 2.01, "emission_width_at_300_K_eV": 0.47}}, "ground_state": {"method": "r²SCAN", "program": "our DFT code", "energy_above_hull_meV_per_atom": 6, "magnetic_order": "none"}, "notes_on_the_results": {"notes": ["Aligned by the mean electrostatic potential, HSE06's valence-band top lies 0.61 eV below r²SCAN's, and its conduction-band bottom 0.28 eV above r²SCAN's, whose gap is 2.11 eV with the supercell's settings. Unless it is said below, a deep level stays put while those edges move, so its depth changes by that edge's shift.", "At a charge of +3, its nearest Ge (at first 1.86 Å away) moves about 0.35 Å outwards, its 2 nearest Ga (at first 1.95 Å away) move about 0.4 Å outwards, and its nearest Zn (at first 2.03 Å away) moves about 0.3 Å outwards. At a charge of +2, with one unpaired electron and 44% of the atoms' spin on one Ge and three N, its nearest Ge (at first 1.86 Å away) moves about 0.1 Å outwards, its 2 nearest Ga (at first 1.95 Å away) move about 0.2 Å outwards, and its nearest Zn (at first 2.03 Å away) moves about 0.2 Å outwards. At a charge of +1, its nearest Ge (at first 1.86 Å away) moves about 0.1 Å inwards, its 2 nearest Ga (at first 1.95 Å away) move about 0.05 Å outwards, and its nearest Zn (at first 2.03 Å away) moves about 0.1 Å outwards. At a charge of 0, with one unpaired electron and 40% of the atoms' spin on one Ge and one Ga, its nearest Ge (at first 1.86 Å away) moves about 0.05 Å inwards, its 2 nearest Ga (at first 1.95 Å away) move about 0.1 Å inwards, and its nearest Zn (at first 2.03 Å away) moves by under 0.05 Å on average. At a charge of −1, its nearest Ge (at first 1.86 Å away) moves about 0.1 Å inwards, its 2 nearest Ga (at first 1.95 Å away) move about 0.15 Å inwards, and its nearest Zn (at first 2.03 Å away) moves about 0.15 Å inwards.", "By these energies the crystal can't form from N₂ at 1000 K and 1 bar (−1.03 eV for N), so, of the growths that its competing phases allow, the one that needs the least of that gas is taken, whether or not it is the best. These energies put the crystal 6 meV per atom above its competing phases of other formulas, which is within the functional's error, so it is taken as level with them, which narrows the chemical potentials' range or fixes them.", "At a charge of 0 the defect can capture a hole from the valence-band top, which frees 2.61 eV. The atoms then move, by 2.9 amu^½ Å in mass-weighted distance, and give 0.60 eV to phonons, so the emission peaks at 2.01 eV. Of that relaxation, 0.15 eV is the correction for the cell's size, mostly for the ions' polarisation beyond it. The motion and its forces are only those within the cell. By the forces that set off that motion, the phonons' mean energy is 50 meV, and so the Huang–Rhys factor is 12. That makes the band 0.41 eV wide at half its height in the cold, and 0.47 eV at 300 K. The two states' parabolas cross 1.7 eV up, which is the classical barrier to capture without light. Any error in HSE06's gap passes into these energies. Stiff modes rule the phonons' mean energy, so the Huang–Rhys factor is a lower bound. In our tests in GaN, this method's emission peaks were 0.15 to 0.9 eV too low.", "That near the valence-band top, and at so high a charge, (+3/+2) may not lie in the gap at all, given the error of the correction for the cell's size.", "With the Fermi level less than 0.05 eV above the valence-band top its energy is below zero, so it would form until it had pushed the Fermi level back.", "The level (+3/+2) lies inside r²SCAN's own valence band, and would leave the gap if it moved with that edge to HSE06's. The level (+2/+1) lies inside r²SCAN's own valence band, and would leave the gap if it moved with that edge to HSE06's. The level (0/−1) lies inside r²SCAN's own conduction band, and would leave the gap if it moved with that edge to HSE06's. The level (0/−1) lies so near the conduction-band bottom that the charge −1 may not be stable. The charge +2 is stable by only 0.04 eV, which is within this method's error, so it may not be stable at all. HSE06 often makes so wide a gap too narrow, by a few tenths of an eV or, in the widest, by over 2 eV, so levels may lie further from one edge or both than is given, and one just inside the true gap may be missed. The edges' error also passes into the formation energies of charged states, and of those with a shallow or localised carrier."]}, "run_times": {"this_property": ["Our DFT code, r²SCAN single point (8 atoms, 5×5×5 k-mesh): 7 s on 4 vCPUs (AMD EPYC).", "Our DFT code, HSE06 single point (8 atoms, 5×5×5 k-mesh): 13 s on 16 vCPUs (AMD EPYC).", "Our DFT code, r²SCAN single point with band energies (8 atoms, 245 k-points, bands at 4 k-points): 8 s on 4 vCPUs (AMD EPYC).", "Our DFT code, r²SCAN DFPT Γ-point phonons, permittivity and Born charges with their ground state (8 atoms, 147 k-points, further k-points of its own for the field's response): 83 s on 4 vCPUs (Intel Xeon Platinum 8488C).", "pydefect, finite-size charge corrections, 16 runs: 2 to 4 s each on 4 vCPUs, summing to 39 s.", "Its runs, timed or not, include those on the perfect crystal, and any on an element, but not those behind its hull of competing phases."]}}